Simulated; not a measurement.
{"formula": "La2SnS5", "space_group": "Pbam", "property": "electronic permittivity and Born charges", "method": {"name": "HSE06 perturbation theory, with the ions held, on the structure from r²SCAN", "program": "dft", "known_error": "In our tests of HSE06 on 19 crystals without moments, the electronic permittivity was typically 2% from the measured one, and at worst 35% too low."}, "notes": ["The structure's stability wasn't tested in HSE06.", "The values leave out spin–orbit coupling."], "caution": "Some of these results are doubtful; see the notes after them.", "values": {"electronic_permittivity": null, "refractive_index": null, "principal_refractive_indices": null, "birefringence": null, "reflectance_below_the_gap": null, "electronic_polarisability_Å3_per_formula_unit": null, "electronic_permittivity_tensor": null, "born_charges_e": null}, "structure": {"cell": {"a": 7.978, "b": 11.352, "c": 4.024}, "sites": [["La", "4g", 0.0742, 0.3312, 0], ["Sn", "2b", 0, 0, 0.5], ["S", "2d", 0, 0.5, 0.5], ["S", "4g", 0.1867, 0.0697, 0], ["S", "4h", 0.1431, 0.7987, 0.5]], "relaxed_in": "r²SCAN", "starting_structure": "a calculated one from the Materials Project"}, "ground_state": {"method": "r²SCAN", "program": "dft", "energy_above_hull_meV_per_atom": 0, "magnetic_order": "none"}, "notes_on_the_results": {"notes": ["The numbers that follow are only as calculated, and are too unsure to count as results. The response to a field didn't converge with the k-points of our usual mesh, and no finer one was run.", "Electronic permittivity ε∞, with the ions held: 7.83 along a, 7.73 along b and 8.33 along c, with a mean of 7.96. Well below the gap and above the vibrations, the mean gives a refractive index of 2.822, and the birefringence is 0.105.", "Born charges in e, as means over directions: La +4.35, Sn +4.60 (principal values +3.77, +4.38 and +5.66), S1 −3.09 (principal values −3.81, −3.58 and −1.88), S2 −2.47 (principal values −2.72, −2.60 and −2.08), S3 −2.64 (principal values −2.87, −2.67 and −2.39).", "Where the gap without exact exchange is narrow or closed, as it is here, HSE06's electronic permittivity can be far off.", "The remaining notes are on the crystal's structure and ground state.", "In r²SCAN, a gap as narrow as this crystal's is often half the real one, or less."]}, "run_times": {"this_property": ["HSE06 single point (16 atoms, 24 k-points): 31 s on 16 vCPUs (AMD EPYC).", "HSE06 DFPT permittivity and Born charges with their ground state (16 atoms, 24 k-points): 16 min on 32 vCPUs (AMD EPYC).", "Together these used 8.8 vCPU-hours."]}}